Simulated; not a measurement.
{"formula": "CrF3", "space_group": "C2/m", "property": "magnetocrystalline anisotropy and orbital moments", "method": {"name": "r²SCAN with spin–orbit coupling, in the projected form, by second variation", "program": "dft", "known_error": "On insulators with first-row d³ or high-spin d⁵ ions in our tests, it missed the measured anisotropy by up to 0.35 meV per magnetic atom. On eight of those in the DFT code, second variation missed by up to 0.13 meV, which was half of that crystal's measured value, and gave the wrong sign for one with a tiny anisotropy. r²SCAN has no unique form for spins that can tilt. On 60 random magnets with small cells, in the DFT code but with older PAW data and coarser k-meshes, the spin–orbit part in its multicollinear form, which we trust less, differed from the projected form's by a median of 21%, and had the other sign for 6. In the projected form, second variation came within 10% of self-consistent runs for 56 of the 58 of those that had both."}, "notes": ["These values belong to the calculated collinear order, which may well not be the real one, and another order would have others.", "The anisotropy is for 0 K, and includes the dipolar energy. We haven't tested the orbital moments against measurements.", "An element's sites are numbered as they come in the structure.", "The remaining notes are on the crystal's structure and ground state.", "In our tests on five chlorides and bromides, the gap in r²SCAN with a U was up to 1.5 eV too narrow. We have tested no fluoride, whose gap may be several eV too narrow.", "r²SCAN+U+rVV10 can choose the wrong magnetic order, or give one to a crystal that really has none."], "caution": "Some of these results are doubtful; see the notes after them.", "structure": {"cell": {"a": 5.118, "b": 8.85, "c": 4.678, "beta": 111.24}, "sites": [["Cr", "4g", 0, 0.1664, 0], ["F", "4i", 0.2136, 0, 0.2314], ["F", "8j", 0.243, 0.1807, 0.7699]], "relaxed_in": "r²SCAN+U+rVV10 (U = 1 eV on Cr)", "starting_structure": "a calculated one from the Open Quantum Materials Database"}, "values": {"anisotropy_constant_MJ_per_m3": 0.14, "anisotropy_energy_meV_per_magnetic_atom": 0.043, "easy_axis": "[0.32 0 1]", "direction_is_clear_of_the_known_error": false, "spin_magnetisation_T": 0.71, "orbital_moments_μB": {"spins along [0.32 0 1]": {"Cr": -0.026}, "spins along a": {"Cr": -0.024}}}, "ground_state": {"method": "r²SCAN+U+rVV10", "program": "dft", "energy_above_hull_meV_per_atom": 99, "magnetic_order": "ferromagnetic", "kind_of_order_is_decided_in_this_method": false}, "notes_on_the_results": {"notes": ["Spin–orbit coupling is added to the collinear state by second variation. In r²SCAN the spin moments within atomic spheres are Cr 2.41, F1 0.03, F2 0.03 μB. This calculation leaves out the U, so its moments and gap differ from the ground state's. Without spin–orbit coupling, and on a rough k-mesh, the gap is about 3.2 eV.", "The easiest direction comes out as [0.32 0 1]. Spins along a cost 0.043 meV per magnetic atom more, and along b, the hardest, 0.044. The barrier between the first two is K = 0.139 MJ/m³. K is less than semilocal functionals usually miss by in an insulator, so which direction is easier isn't settled.", "In meV per magnetic atom, the energy along a less that along [0.32 0 1] is made of +0.073 from spin–orbit coupling in second variation and −0.030 from the dipolar fields between the atoms (without a sample's shape). Half the change in each element's spin–orbit energy is Cr +0.069, F +0.004. That splits what two elements cause together equally between them, and would add up to the first part if second order were exact.", "Orbital moments are means over a site's atoms, projected on orthogonalised (Löwdin) atomic orbitals, in second variation, and positive where parallel to the atom's spin.", "The anisotropy field 2|K|/M would be 0.49 T and the hardness 0.59, but no field, magnetic hardness or energy product is given as a value, since K's sign isn't settled.", "The dipolar part is summed over the spin density of the run without spin–orbit coupling. It leaves out each atom's field on itself, taking an atom to be all the points that lie nearest to it. With touching spheres as the atoms, it would be −0.024 meV per magnetic atom, in place of −0.030.", "In its projected form, r²SCAN sees the spin density only along the direction that is being tested, so a tilt of the spins away from that direction has no exchange field.", "The finest k-mesh has 840 points, with a smearing of 0.05 eV. The directions are compared by their free energies at that smearing. The PAW data and the cutoff, of 627 eV, are the defaults of the DFT code.", "The remaining notes are on the crystal's structure and ground state.", "The crystal lies 99 meV per atom above another structure of this formula, a measured one (COD 2102652) in space group R-3c.", "The magnetic order is undecided, since the lowest states are too close to rank with confidence.", "The gap depends on the order: in r²SCAN+U+rVV10 and on the same k-points, another state, with opposed spins and no net moment, has a gap that is 0.10 eV wider."]}, "run_times": {"this_property": ["r²SCAN single point (8 atoms, 105 k-points, spin-polarised): 14 s on 4 vCPUs (Intel Xeon).", "NumPy and SciPy, dipolar sum over the spin density: 4 s on 4 vCPUs (Intel Xeon).", "r²SCAN single point with force-theorem magnetic anisotropy, continued from the converged state (8 atoms, 105 k-points, 840-point k-mesh for the non-self-consistent bands, spin-polarised): 82 s on 4 vCPUs (Intel Xeon).", "Together these used 6.7 vCPU-minutes."]}}